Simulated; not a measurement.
{"material": "amorphous Fe₇₀B₂₂Nb₈", "nominal_atomic_percent": {"B": 22.0, "Fe": 70.0, "Nb": 8.0}, "how_its_cells_were_made": "The learned potential PET-OMat-S 1.0 cooled 4 melts of about 100 atoms (starting temperature 2800 to 3200 K) at 78 to 89 K/ps, with its pressure corrected to DFT's, to 45% of their starting temperature, and then to 300 K in a few ps. VASP, in r²SCAN at one k-point, with collinear spin from a ferromagnetic start, then relaxed each glass's atoms and volume at 0 K. So fast a quench leaves more disorder than a real glass has, and the composition may really crystallise or unmix.", "cell": "Number 2 of 3. One cell's values scatter about the glass's.", "atoms_in_the_cell": {"B": 22, "Fe": 70, "Nb": 8}, "structure": {"method": "A learned potential's quench, relaxed in r²SCAN by VASP.", "cubic_cell_side_angstrom": 10.289, "positions_angstrom": {"B": [[0.29, 6.42, 1.03], [9.29, 8.8, 4.2], [2.27, 1.62, 9.85], [7.54, 1.45, 3.0], [9.09, 5.1, 6.28], [1.88, 4.01, 3.93], [2.31, 0.17, 0.55], [0.19, 0.02, 3.7], [6.41, 8.47, 5.33], [3.87, 3.87, 6.07], [4.5, 1.64, 2.2], [6.32, 1.3, 9.53], [6.88, 5.56, 3.73], [2.98, 5.41, 6.64], [8.34, 0.52, 6.51], [9.35, 2.47, 9.47], [0.36, 1.26, 2.45], [4.13, 9.23, 8.83], [3.53, 1.06, 3.61], [1.37, 7.62, 1.79], [10.09, 8.13, 5.8], [1.51, 8.62, 6.1]], "Fe": [[4.2, 1.29, 0.06], [3.85, 9.9, 2.14], [8.22, 0.69, 10.23], [1.04, 5.85, 3.07], [3.03, 8.5, 0.35], [9.66, 2.55, 6.48], [6.83, 3.52, 2.91], [0.53, 6.55, 9.12], [9.75, 0.61, 8.25], [5.38, 8.14, 7.07], [1.84, 3.51, 6.19], [3.44, 9.66, 6.79], [1.39, 9.65, 2.15], [4.79, 9.39, 4.39], [2.48, 1.8, 1.83], [0.22, 4.29, 0.19], [6.67, 5.89, 1.2], [4.83, 3.5, 1.35], [9.2, 6.57, 4.66], [5.5, 2.68, 6.76], [4.53, 5.46, 10.22], [5.01, 0.64, 8.14], [8.21, 8.67, 6.15], [8.88, 2.41, 1.57], [8.97, 6.81, 7.55], [6.18, 0.14, 6.23], [3.2, 7.53, 5.57], [4.97, 5.47, 2.76], [3.75, 3.14, 3.81], [0.74, 3.35, 2.32], [5.65, 9.77, 0.09], [6.42, 1.72, 1.23], [7.37, 2.16, 5.4], [5.31, 3.21, 9.17], [8.07, 4.25, 4.81], [2.13, 10.15, 8.82], [3.23, 5.37, 4.59], [9.61, 7.78, 2.3], [0.05, 4.21, 4.68], [3.77, 1.47, 5.66], [8.94, 10.14, 2.21], [1.44, 1.9, 4.34], [6.4, 9.98, 2.3], [0.37, 8.72, 7.8], [0.42, 1.27, 0.39], [7.43, 4.14, 7.25], [7.55, 8.33, 0.69], [2.36, 9.88, 4.54], [7.11, 6.39, 5.97], [5.19, 6.88, 4.64], [7.57, 1.85, 7.98], [1.55, 0.98, 6.73], [2.71, 3.5, 0.03], [3.29, 2.44, 7.97], [5.13, 7.79, 1.69], [2.83, 4.63, 2.13], [9.31, 1.99, 3.94], [0.98, 8.06, 4.06], [2.27, 6.18, 0.46], [9.69, 4.47, 8.2], [3.13, 7.57, 3.02], [0.94, 2.57, 8.56], [5.69, 4.34, 5.02], [7.66, 10.19, 4.41], [6.98, 6.23, 8.83], [2.11, 4.8, 8.46], [8.78, 6.33, 0.01], [5.63, 1.5, 3.9], [5.26, 7.6, 9.56], [10.15, 10.2, 5.62]], "Nb": [[7.55, 3.77, 10.14], [8.91, 5.07, 2.39], [7.41, 9.34, 8.47], [5.01, 5.4, 7.45], [0.92, 6.18, 6.28], [0.03, 8.81, 0.01], [7.27, 7.78, 3.31], [2.84, 7.39, 8.15]]}}, "density": {"method": "The volume that VASP's r²SCAN gave after the learned potential's quench.", "known_error": "Against 31 measured amorphous metals it was 3% high on average, and its root-mean-square error in a change was 9%.", "g_per_cm3": 7.45}}